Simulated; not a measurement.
{"formula": "IrCuB", "space_group": "Fdd2", "property": "electric field gradients and quadrupole couplings", "method": {"name": "r²SCAN", "program": "dft", "known_error": "These runs use's own PAW data, which differ from the ground state's."}, "notes": ["The gradients are for atoms at rest. Vzz is the tensor's principal value of largest size. A coupling is the size of eQVzz/h, for the isotope's tabulated quadrupole moment Q (Stone, IAEA, INDC(NDS)-0833, 2021).", "Spin–orbit coupling is left out, which can move the gradients at and beside Ir. In our tests it moved some heavy elements' by next to nothing, and Bi's in Bi₂Se₃ by over half."], "caution": "Some of these results are doubtful; see the notes after them.", "values": {"sites": {"Ir": {"Vzz_1e21_V_per_m2": 18.0, "asymmetry": 0.95, "Vzz_axis": "at 52° to its shortest bond (to B)", "isotope": "191Ir", "quadrupole_coupling_size_MHz": 356, "highest_NQR_line_MHz": 203}, "Cu": {"Vzz_1e21_V_per_m2": 2.7, "asymmetry": 0.65, "isotope": "63Cu", "quadrupole_coupling_size_MHz": 14.3, "highest_NQR_line_MHz": 7.67}, "B": {"Vzz_1e21_V_per_m2": -1.13, "asymmetry": 0.75, "isotope": "11B", "quadrupole_coupling_size_MHz": 1.11, "highest_NQR_line_MHz": 0.606}}}, "structure": {"cell": {"a": 8.679, "b": 9.938, "c": 6.507}, "sites": [["Ir", "16b", 0.0155, 0.1369, 0], ["Cu", "16b", 0.0853, 0.1144, 0.5874], ["B", "16b", 0.0594, 0.2323, 0.2733]], "relaxed_in": "r²SCAN", "starting_structure": "a measured one from the Crystallography Open Database"}, "ground_state": {"method": "r²SCAN", "program": "dft", "energy_above_hull_meV_per_atom": 0, "magnetic_order": "none"}, "notes_on_the_results": {"notes": ["By Löwdin's projections in the DFT code, Ir's d orbitals hold 7.90 electrons, and dxy + dx²−y² − (dxz + dyz)/2 − dz² is −0.20, with z along the axis of Vzz. These counts move charge from anions to cations, so they compare only between sites with like neighbours, and to about 0.03 electron. A positive imbalance makes Vzz more positive, but uneven p orbitals, which aren't counted, often outweigh it.", "The gradient at Ir is less sure than the known error says.", "At Cu and B, a coarser mesh of k-points may change the gradient by up to a quarter, or by 0.04 × 10²¹ V/m² where it is small.", "Where the asymmetry is near 1, Vzz's sign and axis say little."]}, "run_times": {"this_property": ["r²SCAN single point with electric field gradients (12 atoms, 1,536 k-points): 2.4 min on 4 vCPUs (Intel Xeon).", "r²SCAN single point with electric field gradients on a coarser k-mesh as a check (12 atoms, 9×9×9 k-mesh): 48 s on 4 vCPUs (Intel Xeon).", "r²SCAN single point (12 atoms, 9×9×9 k-mesh): 16 s on 16 vCPUs (AMD EPYC).", "Together these used 17 vCPU-minutes."]}}